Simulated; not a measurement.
{"formula": "Ge5Si11", "space_group": "P1", "property": "electronic permittivity and Born charges", "method": {"name": "HSE06 perturbation theory, with the ions held, on the structure from r²SCAN", "program": "dft", "known_error": "In our tests of HSE06 on 19 crystals without moments, the electronic permittivity was typically 2% from the measured one, and at worst 35% too low."}, "notes": ["The indices and the reflectance, at normal incidence, hold well below the gap and above the vibrations, and the polarisability is by Clausius and Mossotti's relation. A single permittivity is a mean over directions, and the single index and the reflectance follow from the mean electronic permittivity. The principal indices are listed lowest first, and the birefringence is their spread.", "Tensors have x along a and y in the plane of a and b, and a Born tensor is that of the atom at its site's listed position, with a row for each direction of the field. An element's sites are numbered in the structure's order.", "The structure's stability wasn't tested in HSE06."], "caution": "Some of these results are doubtful; see the notes after them.", "structure": {"cell": {"a": 6.746, "b": 10.303, "c": 10.304, "alpha": 81.78, "beta": 83.73, "gamma": 70.9}, "sites": [["Ge", "1a", 0, 0, 0], ["Ge", "1a", 0.0012, 0.2508, 0.2502], ["Ge", "1a", 0.0026, 0.8747, 0.3741], ["Ge", "1a", 0.3693, 0.6746, 0.7389], ["Ge", "1a", 0.3714, 0.4253, 0.4812], ["Ge", "1a", 0.3719, 0.0438, 0.6136], ["Ge", "1a", 0.4946, 0.4347, 0.6924], ["Ge", "1a", 0.5025, 0.1852, 0.4356], ["Ge", "1a", 0.8723, 0.7317, 0.5513], ["Ge", "1a", 0.8784, 0.3564, 0.674], ["Si", "1a", 0.0007, 0.6251, 0.1264], ["Si", "1a", 0.0001, 0.375, 0.8794], ["Si", "1a", 0.3711, 0.2931, 0.8656], ["Si", "1a", 0.3738, 0.547, 0.1103], ["Si", "1a", 0.3793, 0.17, 0.2312], ["Si", "1a", 0.3799, 0.7965, 0.3584], ["Si", "1a", 0.379, 0.9192, 0.9876], ["Si", "1a", 0.4967, 0.8105, 0.562], ["Si", "1a", 0.4994, 0.3132, 0.0637], ["Si", "1a", 0.4984, 0.0608, 0.8182], ["Si", "1a", 0.5018, 0.9369, 0.188], ["Si", "1a", 0.502, 0.5654, 0.3093], ["Si", "1a", 0.5016, 0.6868, 0.9424], ["Si", "1a", 0.8707, 0.2367, 0.0467], ["Si", "1a", 0.8692, 0.9836, 0.7971], ["Si", "1a", 0.8729, 0.8577, 0.1716], ["Si", "1a", 0.8732, 0.4874, 0.2966], ["Si", "1a", 0.874, 0.608, 0.9261], ["Si", "1a", 0.878, 0.1089, 0.4239], ["Si", "1a", 0.9922, 0.7503, 0.7564], ["Si", "1a", 0.9958, 0.4991, 0.4983], ["Si", "1a", 0.9956, 0.1209, 0.6269]], "relaxed_in": "r²SCAN", "starting_structure": "a calculated one from the Open Quantum Materials Database"}, "values": {"electronic_permittivity": 12.0, "refractive_index": 3.46, "principal_refractive_indices": [3.462, 3.463, 3.466], "birefringence": 0.004, "reflectance_below_the_gap": 0.305, "electronic_polarisability_Å3_per_formula_unit": 62.7, "electronic_permittivity_tensor": [[12.0, 0, 0], [0, 12.0, 0], [0, 0, 12.0]], "born_charges_e": [{"site": "Ge1", "mean": 0.08, "tensor": [[0.08, 0, 0.01], [0, 0.07, -0.01], [-0.04, -0.02, 0.08]]}, {"site": "Ge2", "mean": 0.05, "tensor": [[0.04, -0.01, -0.06], [-0.01, 0.04, -0.02], [0.06, 0.01, 0.07]]}, {"site": "Ge3", "mean": 0.1, "tensor": [[0.08, 0.02, -0.07], [0.05, 0.09, -0.05], [0, -0.02, 0.12]]}, {"site": "Ge4", "mean": 0.05, "tensor": [[-0.01, -0.01, -0.07], [0.02, 0.12, -0.05], [0.05, 0.04, 0.04]]}, {"site": "Ge5", "mean": 0.08, "tensor": [[0.02, 0.01, 0.11], [0, 0.1, 0.08], [0.01, 0.03, 0.1]]}, {"site": "Ge6", "mean": 0.08, "tensor": [[0.07, 0.06, -0.03], [0.02, 0.06, -0.02], [-0.03, -0.05, 0.12]]}, {"site": "Ge7", "mean": 0.18, "tensor": [[0.23, -0.03, 0.07], [-0.04, 0.17, 0.09], [0.03, 0.01, 0.12]]}, {"site": "Ge8", "mean": 0.09, "tensor": [[0.05, 0.04, -0.04], [0.02, 0.15, -0.09], [-0.06, 0.01, 0.08]]}, {"site": "Ge9", "mean": 0.05, "tensor": [[0.04, 0.02, -0.02], [0.05, 0.03, -0.05], [-0.07, -0.06, 0.07]]}, {"site": "Ge10", "mean": 0.07, "tensor": [[0.13, -0.04, -0.06], [-0.04, 0.03, -0.04], [0.04, 0.04, 0.04]]}, {"site": "Si1", "mean": -0.05, "tensor": [[-0.06, 0, -0.01], [-0.02, -0.05, -0.02], [0.01, 0.02, -0.02]]}, {"site": "Si2", "mean": -0.03, "tensor": [[-0.06, -0.02, 0.11], [0.04, -0.06, 0], [-0.04, 0.03, 0.01]]}, {"site": "Si3", "mean": -0.07, "tensor": [[-0.11, 0.02, -0.09], [0.03, -0.08, -0.08], [-0.01, 0, -0.03]]}, {"site": "Si4", "mean": -0.02, "tensor": [[-0.02, 0.01, 0], [0.02, -0.01, 0], [0.03, 0.02, -0.03]]}, {"site": "Si5", "mean": -0.01, "tensor": [[0.06, -0.03, 0.05], [-0.02, -0.08, 0.05], [0.04, -0.02, -0.01]]}, {"site": "Si6", "mean": -0.06, "tensor": [[-0.02, -0.02, 0.04], [-0.03, -0.07, 0.06], [-0.02, -0.03, -0.09]]}, {"site": "Si7", "mean": -0.02, "tensor": [[0.03, -0.02, 0], [-0.03, -0.04, -0.03], [-0.04, 0.01, -0.06]]}, {"site": "Si8", "mean": -0.01, "tensor": [[0.02, -0.02, 0.01], [0, 0.02, 0], [-0.08, 0.01, -0.06]]}, {"site": "Si9", "mean": -0.08, "tensor": [[-0.09, 0.04, -0.03], [-0.02, -0.07, 0.01], [0.02, -0.01, -0.08]]}, {"site": "Si10", "mean": -0.03, "tensor": [[-0.03, 0.04, 0.02], [-0.04, -0.06, 0.07], [0.08, 0, -0.01]]}, {"site": "Si11", "mean": -0.1, "tensor": [[-0.14, -0.01, -0.04], [0, -0.09, -0.06], [0.01, 0.02, -0.09]]}, {"site": "Si12", "mean": -0.05, "tensor": [[-0.06, 0, -0.06], [0.05, -0.07, -0.07], [-0.02, -0.01, -0.02]]}, {"site": "Si13", "mean": -0.02, "tensor": [[-0.03, -0.04, 0.05], [0.04, -0.06, 0.04], [0, -0.04, 0.02]]}, {"site": "Si14", "mean": 0.02, "tensor": [[-0.04, 0.01, 0.05], [0.02, 0.06, 0.06], [0.02, 0.02, 0.03]]}, {"site": "Si15", "mean": -0.07, "tensor": [[-0.1, -0.03, -0.02], [0.04, -0.08, -0.03], [0.09, 0.04, -0.02]]}, {"site": "Si16", "mean": 0.02, "tensor": [[0.01, 0.02, 0.01], [0.01, -0.02, -0.01], [0.03, 0, 0.06]]}, {"site": "Si17", "mean": -0.06, "tensor": [[-0.06, -0.01, 0.07], [0, -0.02, 0.01], [-0.05, 0.03, -0.08]]}, {"site": "Si18", "mean": -0.06, "tensor": [[-0.06, 0.02, -0.04], [-0.03, -0.05, 0.01], [0, -0.04, -0.06]]}, {"site": "Si19", "mean": -0.02, "tensor": [[0, 0, 0.01], [-0.04, 0.01, 0.03], [-0.08, -0.04, -0.07]]}, {"site": "Si20", "mean": -0.01, "tensor": [[0.06, 0.04, 0.06], [-0.08, -0.07, 0], [0.05, 0.05, -0.03]]}, {"site": "Si21", "mean": -0.02, "tensor": [[0, 0.03, -0.11], [-0.04, 0.03, 0.06], [-0.01, -0.09, -0.07]]}, {"site": "Si22", "mean": -0.06, "tensor": [[-0.05, -0.07, 0.06], [0.02, -0.01, 0.05], [-0.04, 0.02, -0.13]]}]}, "ground_state": {"method": "r²SCAN", "program": "dft", "energy_above_hull_meV_per_atom": 7, "magnetic_order": "none"}, "notes_on_the_results": {"notes": ["Where the gap without exact exchange is narrow or closed, as it is here, HSE06's electronic permittivity can be far off.", "The remaining notes are on the crystal's structure and ground state.", "At its size, the gap in r²SCAN is typically 20 to 40% too narrow, by our tests, and can be under half the real one."]}, "run_times": {"this_property": ["HSE06 single point (32 atoms, 18 k-points): 45 s on 16 vCPUs (AMD EPYC).", "HSE06 DFPT permittivity and Born charges with their ground state (32 atoms, 18 k-points, further k-points of its own for the field's response): 19 min on 32 vCPUs (AMD EPYC).", "Together these used 10 vCPU-hours."]}}